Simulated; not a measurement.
{"formula": "MoMn4Ga", "space_group": "F-43m", "property": "orbital make-up of the electronic states", "method": {"name": "r²SCAN, with Löwdin's projections of the states", "program": "our DFT code", "known_error": "In our tests on 61 crystals, our DFT code and VASP agreed within 0.05 eV on a centre and 1 point on a share nine times in ten, but another choice of orbitals often changes a share by 10 to 60% of itself, and typically moves a centre by 0.1 eV, or by 0.3 for an early metal's d and 0.7 for a metal's p."}, "notes": ["Our DFT code projects the states on free atoms' orbitals, made orthogonal by Löwdin's method, and our own script averages over energy, so counts and shares are approximate.", "A shell's centre is the mean energy of the middle 80% of its filled states, over all its element's atoms, and its marks are the means around their 10% and 90% points. Its count includes its share of the bonds, so a formally empty shell has one too.", "Energies are from the Fermi level, and states are counted down to −12 eV, or −17 for Mo 4d, Ga 4s and Ga 4p. A shell may have gaps between its marks, so its centre is a mean and needn't be a level. Weight in a distant band can pull a mark far out, and the centre too.", "Densities of states are of both spins, and are converged to about 5%, except beside narrow peaks and in dips. Those at the Fermi level are averaged over about 0.1 eV, so beside a steep edge they take in its tail.", "The rest of the states lies in shells that aren't named, such as most elements' outer s, or in no orbital, as between the atoms. Most metals' empty p shells aren't projected on, so their neighbours' counts and shares take in part of that weight.", "The remaining notes are on the crystal's structure and ground state.", "r²SCAN can give a metal moments that are too large, or that the real one lacks, and can choose the wrong order."], "caution": "The crystal's structure or ground state is in some doubt; see the notes after the results.", "values": {"filled_shells": {"Mo 4d": {"electrons_per_atom": 5.4, "centre_eV": -2.58, "lower_mark_eV": -4.8, "upper_mark_eV": -0.7}, "Mn 3d": {"electrons_per_atom": 5.9, "centre_eV": -2.48, "lower_mark_eV": -4.4, "upper_mark_eV": -0.8}, "Ga 4s": {"electrons_per_atom": 1.2, "centre_eV": -7.77, "lower_mark_eV": -9.0, "upper_mark_eV": -3.7}, "Ga 4p": {"electrons_per_atom": 2.6, "centre_eV": -3.85, "lower_mark_eV": -6.0, "upper_mark_eV": -1.2}}, "states_at_the_fermi_level_per_eV_per_atom": 0.93, "mean_states_per_eV_per_atom_in_ranges_from_the_fermi_level": {"−1.5 to 0 eV": 0.94, "−0.3 to 0 eV": 0.86, "0 to 0.3 eV": 0.92, "0 to 1.5 eV": 0.96}, "shares_at_the_fermi_level_percent": {"Mn 3d": 64, "Mo 4d": 23, "Ga 4p": 5, "the rest": 8}, "states_at_the_fermi_level_per_eV_per_atom_of_its_element": {"Mo 4d": 1.27, "Mn 3d": 0.89, "Ga 4s": 0.028, "Ga 4p": 0.29}}, "structure": {"cell": {"a": 6.763}, "sites": [["Mo", "4a", 0, 0, 0], ["Mn", "16e", 0.6239, 0.6239, 0.6239], ["Ga", "4c", 0.25, 0.25, 0.25]], "relaxed_in": "r²SCAN", "starting_structure": "a calculated one from the Alexandria database"}, "ground_state": {"method": "r²SCAN", "program": "our DFT code", "energy_above_hull_meV_per_atom": 254, "magnetic_order": "antiferromagnetic"}, "notes_on_the_results": {"notes": ["Within 1.5 eV of the Fermi level the density of states, per eV and atom and averaged over about 0.1 eV, is highest (1.54) at −1.30 eV. Within 1.5 eV of the Fermi level it is lowest (0.45) at −0.75 eV.", "The remaining notes are on the crystal's structure and ground state.", "In its magnetic order, a distortion strains the crystal by up to 0.7% and shifts atoms by up to 0.04 Å, which is averaged out in the structure that is given."]}, "run_times": {"this_property": ["Our DFT code, r²SCAN single point with density of states (12 atoms, 384 k-points, 1,960-point k-mesh for the density of states, spin-polarised): 1.8 min on 16 vCPUs (Intel Xeon)."]}}